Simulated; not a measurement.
{"formula": "PbMnCr2O8", "space_group": "C2/m", "property": "effective masses", "method": {"name": "r²SCAN+U without spin–orbit coupling or phonons, as the bare bands' conductivity masses, averaged over each edge's carriers at 300 K", "program": "The DFT code and BoltzTraP2 26.3.1"}, "notes": ["A carrier's mass is the harmonic mean over directions.", "The distance to the next band is the least at one k-point, among the states within 0.1 eV of the edge.", "Spin–orbit coupling on its heavy atoms can change the masses markedly.", "The moments are held in their order, which a real crystal may have lost at 300 K. Another order, even of nearly the same energy, can halve or double a heavy mass.", "These masses can depend strongly on the U, and with the same U two codes differed by a quarter in one of our tests. Real carriers in such a crystal may hop as small polarons, which are left out.", "The remaining notes are on the crystal's structure and ground state.", "In our tests on oxides, the gap in r²SCAN with a U missed measured ones by 0.5 eV on average, and was about as often too wide as too narrow.", "r²SCAN+U can choose the wrong magnetic order, or give one to a crystal that really has none."], "caution": "Some of these results are doubtful; see the notes after them.", "structure": {"cell": {"a": 8.597, "b": 5.638, "c": 7.299, "beta": 92.15}, "sites": [["Pb", "2a", 0, 0, 0], ["Mn", "2c", 0, 0, 0.5], ["Cr", "4i", 0.3677, 0, 0.7276], ["O", "4i", 0.2372, 0, 0.5617], ["O", "4i", 0.2875, 0, 0.9262], ["O", "8j", 0.0239, 0.2551, 0.287]], "relaxed_in": "r²SCAN+U (U = 1.7 eV on Mn and 1 eV on Cr)", "starting_structure": "a calculated one from the Alexandria database"}, "values": {"electron_mass_mₑ": 2.0, "electron_masses_by_direction_mₑ": {"at 3° from c": 1.8, "along b": 1.8, "at 3° from the normal to the bc plane": 2.4}, "electron_density_of_states_mass_mₑ": 1.9, "effective_density_of_conduction_states_at_300_K_per_cm3": 6.3e+19, "distance_to_the_next_conduction_band_of_its_spin_eV": 0.11, "hole_mass_mₑ": 14, "hole_masses_by_direction_mₑ": {"along b": 9.4, "at 7° from the normal to the ab plane": 11, "at 7° from a": 39}, "hole_density_of_states_mass_mₑ": 15, "effective_density_of_valence_states_at_300_K_per_cm3": 1.4e+21, "distance_to_the_next_valence_band_of_its_spin_eV": 0.0}, "ground_state": {"method": "r²SCAN+U", "program": "dft", "energy_above_hull_meV_per_atom": 44, "magnetic_order": "antiferromagnetic"}, "notes_on_the_results": {"notes": ["The magnetic cell is twice as large as the crystal's primitive cell. That folds the bands, so the next band can be the same one, brought from another wavevector."], "on_the_method": {"known_error": "We have no test on magnets or on bands as narrow as its holes', whose masses depend strongly on the functional and the U, and whose real carriers often hop as small polarons."}}, "run_times": {"this_property": ["r²SCAN+U single point with band energies, 6 runs (24 atoms, 120 k-points, spin-polarised): from 20 s (bands at 1 k-point) to 1.7 min (bands at 320 k-points) on 16 vCPUs, summing to 6.4 min.", "BoltzTraP2, band interpolation and Boltzmann transport (24 atoms, 14 bands, 526 irreducible k-points): 5 s on 4 vCPUs (AMD EPYC).", "Together these used 1.7 vCPU-hours."]}}